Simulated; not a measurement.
{"formula": "Na5USe5", "space_group": "C2/m", "property": "magnetic ground state among collinear orders", "method": {"name": "r²SCAN+rVV10", "program": "dft", "known_error": "On compounds of Ce, Yb and the actinides in our tests, it told rightly whether a magnet has a net moment or is an antiferromagnet in 29 of 41, and gave moments to 30 of 43 that have no magnetic order. Its competing phases and elements may have used any of our builds. Put on one zero, their energies agreed within 0.13 meV per atom in nine of ten, but about one magnetic run in fifty ended in another state."}, "notes": ["The moments are spins alone, and a site's is that within a sphere whose radius is about 0.4 of its atom's shortest bond.", "A label such as Se2 counts that element's sites, in the structure's order.", "The values with spin–orbit coupling rest on a further run, with no atom moved and the spins started along c. All the others leave it out. A small change in an actinide's spin doesn't show that the coupling matters little.", "A partly filled 5f shell has several states in r²SCAN, and a calculation can end in one that is up to 0.1 eV per atom above the lowest, with another gap and another ranking of the magnetic orders.", "The moments on uranium are the spins alone, without the orbital moment, which opposes the spin and is usually as large or larger. The real moments on uranium, and their order, may be quite different, or they may vanish.", "r²SCAN puts the filled 5f levels of uranium too high and the empty ones too low, so the real gap may be much wider than r²SCAN's.", "With spin–orbit coupling a gap in r²SCAN+rVV10 is usually too narrow, so it needn't be nearer the real one than the gap without."], "caution": "Some of these results are doubtful; see the notes after them.", "structure": {"cell": {"a": 13.606, "b": 5.685, "c": 8.162, "beta": 108.36}, "sites": [["Na", "2a", 0, 0, 0], ["Na", "4i", 0.3086, 0, 0.1747], ["Na", "4i", 0.3181, 0, 0.6423], ["U", "2c", 0, 0, 0.5], ["Se", "2d", 0, 0.5, 0.5], ["Se", "4i", 0.1442, 0, 0.3312], ["Se", "4i", 0.1542, 0, 0.8146]], "relaxed_in": "r²SCAN+rVV10", "starting_structure": "a calculated one from the Open Quantum Materials Database"}, "values": {"magnetic_order": "antiferromagnetic", "kind_of_order_is_decided_in_this_method": true, "net_moment_μB_per_formula_unit": 0.0, "site_moments_μB": {"U": [1.35, -1.35], "Se2": [0.06, -0.06], "Se3": [0.06, -0.06]}, "with_spin_orbit": {"sizes_of_spin_moments_μB": {"U": 1.23}}, "without_it_on_the_same_k_points": {"sizes_of_spin_moments_μB": {"U": 1.35}}, "list_of_orders": [{"order": "the ground state's order (spins opposed in all of the U–U pairs at 5.69 Å, half at 7.37 Å and all at 8.16 Å)", "energy_meV_per_magnetic_atom": -10.3}, {"order": "spins opposed in all of the U–U pairs at 5.69 Å, half at 7.37 Å and none at 8.16 Å", "energy_meV_per_magnetic_atom": -8.5}, {"order": "spins opposed in none of the U–U pairs at 5.69 Å, none at 7.37 Å and all at 8.16 Å", "energy_meV_per_magnetic_atom": -2.7}, {"order": "spins opposed in none of the U–U pairs at 5.69 Å, all at 7.37 Å and all at 8.16 Å", "energy_meV_per_magnetic_atom": -2.4}, {"order": "parallel spins", "energy_meV_per_magnetic_atom": 0}]}, "ground_state": {"method": "r²SCAN+rVV10", "program": "dft", "energy_above_hull_meV_per_atom": 30}, "notes_on_the_results": {"notes": ["By their coarse meshes of k-points, the list's energies can be several meV off.", "Spins are opposed in all of the U–U pairs at 5.69 Å and in half at 7.37 Å. The spins form alternating (1 1 −1) layers, 4.6 Å apart. The pairs that Se bridges at over 140° are U–Se–U at 5.69 Å (180°), all opposed.", "This is the lowest state found from seven collinear starts. The list's distances and energies, per U, are from rougher runs with fewer k-points, on the structure relaxed from parallel spins. With the full k-points, and relaxed only where that promised a gain, this state lies 10.2 meV per U below parallel spins. Relaxing this order promised next to no gain, so its structure is the one to which the parallel start relaxed. The list leaves out further states, from −1.5 up.", "The ground state's band edges weren't searched for again with spin–orbit coupling, so its gap with that may be too wide."]}}